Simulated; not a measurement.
{"formula": "Li3AlGeO5", "space_group": "Pna2_1", "property": "Bader charges", "method": {"name": "r²SCAN, with Bader's analysis of the density", "program": "our DFT code", "known_error": "In our tests on over 100 crystals, our DFT code's and VASP's mean charges of an element differed by 0.01 e in the median, and by about 0.3 e at most, in perchlorates, where our DFT code's match a calculation with all the electrons."}, "notes": ["Sites are numbered by element in the order of the structure's list, and are given only where an element's atoms differ by 0.05 e or more.", "A Bader charge is not an oxidation state: in a salt it's usually smaller, and in an alloy it also counts how the atoms share the space.", "Our own script averages the atoms' charges, and gives any maximum of the density on a bond between two like atoms of a non-metal or metalloid to those atoms.", "The remaining notes are on the crystal's structure and ground state.", "The gap in r²SCAN is typically 20 to 30% too narrow, by our tests."], "structure": {"cell": {"a": 5.381, "b": 15.744, "c": 4.874}, "sites": [["Li", "4a", 0.1607, 0.0036, 0], ["Li", "4a", 0.1652, 0.1987, 0.0027], ["Li", "4a", 0.1798, 0.5991, 0.0026], ["Al", "4a", 0.1738, 0.7983, 0.0033], ["Ge", "4a", 0.1604, 0.4029, 0.9987], ["O", "4a", 0.1396, 0.2113, 0.4079], ["O", "4a", 0.1471, 0.6032, 0.4003], ["O", "4a", 0.1831, 0.9928, 0.3965], ["O", "4a", 0.1851, 0.8094, 0.3674], ["O", "4a", 0.1877, 0.3909, 0.3634]], "relaxed_in": "r²SCAN", "starting_structure": "a calculated one from the Materials Project"}, "values": {"mean_charges_e": {"Li": 0.9, "Al": 2.56, "Ge": 2.43, "O": -1.54}, "charges_of_unlike_sites_e": {"O1": -1.72, "O2": -1.44, "O3": -1.43, "O4": -1.54, "O5": -1.53}, "mean_basin_volumes_Å3": {"Li": 3.0, "Al": 3.5, "Ge": 7.8, "O": 16.6}}, "ground_state": {"method": "r²SCAN", "program": "our DFT code", "energy_above_hull_meV_per_atom": 0, "magnetic_order": "none"}, "run_times": {"this_property": ["Our DFT code, r²SCAN single point with Bader charges (40 atoms, 100 k-points): 21 s on 16 vCPUs (AMD EPYC)."]}}